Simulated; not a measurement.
{"formula": "ErSi", "space_group": "Pnma", "property": "electric field gradients and quadrupole couplings", "method": {"name": "r²SCAN", "program": "our DFT code", "known_error": "In our tests on 74 crystals, 83 quadrupole couplings of various elements lay typically 10% from the measured ones, and within 25% four times in five, though small ones can be far off."}, "notes": ["The gradients are for atoms at rest. Vzz is the tensor's principal value of largest size.", "In our tests on five metals of lanthanides with 4f in the core, each relaxed in both codes, our DFT code's and VASP's gradients at atoms other than the lanthanide and Pt differed by up to a quarter, and small ones and their asymmetries by more.", "The remaining notes are on the crystal's structure and ground state.", "Er is calculated as trivalent, with its 4f electrons held in the core, so their moment and levels are left out. Its PAW file is pslibrary's, regenerated with an added f projector that was set by agreement with VASP."], "values": {"sites": {"Er": {"Vzz_1e21_V_per_m2": null}, "Si": {"Vzz_1e21_V_per_m2": -2.75, "asymmetry": 0.53, "Vzz_axis": "at 88° to its shortest bond (to Si)"}}}, "structure": {"cell": {"a": 7.8, "b": 3.796, "c": 5.622}, "sites": [["Er", "4c", 0.1791, 0.25, 0.115], ["Si", "4c", 0.0384, 0.25, 0.6301]], "relaxed_in": "r²SCAN", "starting_structure": "a calculated one from the Materials Project"}, "ground_state": {"method": "r²SCAN", "program": "our DFT code", "energy_above_hull_meV_per_atom": 0, "magnetic_order_without_4f_moments": "none"}, "notes_on_the_results": {"notes": ["In 10²¹ V/m², Vzz comes out as −3.94 (asymmetry 0.33) at Er. That isn't given as a value, since the 4f electrons are frozen as a round shell, which leaves out their own gradient.", "By Löwdin's projections, Si's p orbital along the axis of Vzz holds 1.13 electrons, and the two across it 0.96 each on average. These counts move charge from anions to cations, so they compare only between sites with like neighbours, and to about 0.03 electron. In our tests an imbalance of under 0.2 electron followed the gradient poorly."]}, "run_times": {"this_property": ["Our DFT code, r²SCAN single point with electric field gradients, 2 runs (8 atoms): 7 s (1,056 k-points) and 13 s (2,400 k-points) on 16 vCPUs (AMD EPYC).", "Our DFT code, r²SCAN single point (8 atoms, 540 k-points): 23 s on 4 vCPUs (AMD EPYC).", "Together these used 6.9 vCPU-minutes."]}}